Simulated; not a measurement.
{"formula": "KI", "space_group": "Fm-3m", "property": "the elastic constants, and the bulk, shear and Young's moduli, in a hybrid", "method": {"name": "small strains in a hybrid, starting from the crystal as relaxed in r²SCANh", "program": "dft", "run_in": "r²SCANh", "as_run": ["The DFT code strained the relaxed crystal in r²SCANh. Its stresses are corrected for a coarse k-mesh by runs of r²SCAN."], "in_general": "The crystal is strained slightly along each independent direction, in the hybrid that relaxed it and its own magnetic order. Each cell's atoms are relaxed on a coarse k-mesh, and r²SCAN's change of stress on a fine one corrects for that, except in a magnetic or correlated insulator, or where a strain nearly closes r²SCAN's gap. The moduli are Hill's means at 0 K. The DFT code relaxes the crystal and each strained cell's atoms, and gives the stresses. Our own scripts combine them and fit the constants."}, "notes": ["The DFT code strained the relaxed crystal in r²SCANh. Its stresses are corrected for a coarse k-mesh by runs of r²SCAN."], "caution": "Some of these results are doubtful; see the notes after them.", "structure": {"cell": {"a": 7.093}, "sites": [["K", "4a", 0, 0, 0], ["I", "4b", 0.5, 0.5, 0.5]], "relaxed_in": "r²SCANh", "starting_structure": "a measured one from the Crystallography Open Database"}, "values": {"bulk_modulus_in_GPa": 12, "shear_modulus_in_GPa": 7, "Young's_modulus_in_GPa": 17}, "notes_on_the_results": {"notes": ["Elastic constants in GPa (atoms relaxed under strains of about 1%): C₁₁ = 30.2, C₁₂ = 3.4, C₄₄ = 4.0.", "A polycrystal, by Hill's mean: bulk modulus 12.3 GPa, shear modulus 6.6 GPa, Young's modulus 16.9 GPa, Poisson's ratio 0.27. The crystal is so anisotropic that the mean is only a rough guide, since Reuss's and Voigt's bounds put the shear modulus between 5.5 and 7.7 GPa.", "Held at the hybrid's lattice and not its own, and with its atoms relaxed, r²SCAN gives a bulk modulus of 12.4 GPa and a shear modulus of 6.6 GPa."]}, "run_times": {"this_calculation": ["r²SCAN relaxation in a fixed cell for the elastic constants, 3 runs (2 atoms, 6×6×6 k-mesh, 1 step): 2 to 6 s each on 4 vCPUs, summing to 13 s.", "r²SCANh relaxation in a fixed cell for the elastic constants, 2 runs (2 atoms, 3×3×3 k-mesh, 1 step): 5 s each on 16 vCPUs (AMD EPYC).", "r²SCAN single point for the elastic constants, 4 runs (2 atoms): from 1 s (3×3×3 k-mesh) to 3 s (6×6×6 k-mesh) on 4 vCPUs, summing to 7 s.", "Together these used 4.0 vCPU-minutes."]}}